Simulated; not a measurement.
{"formula": "KSb5S8", "space_group": "Pc", "property": "Mössbauer parameters", "of": {"nucleus": "121Sb"}, "method": {"name": "r²SCAN+rVV10", "program": "dft", "known_error": "In our tests its isomer shifts missed 16 measured ones by 0.5 mm/s on average, and its quadrupole couplings missed 83 measured ones of various elements, three of them Sb's, by 10% in the median."}, "notes": ["The parameters are for atoms at rest. Velocities are for the γ ray of 37.13 keV. The coupling is eQVzz, for the ground level's tabulated quadrupole moment Q of −543 mb (Stone, IAEA, INDC(NDS)-0833, 2021). A site's number counts its element's sites in the structure's order.", "The isomer shift is against InSb, from the density at the nucleus by a straight line that is fitted to the measured shifts of 16 sites. In our tests that line put InSb itself at +0.47 mm/s, and not at zero. How well it ranks similar crystals hasn't been tested.", "Spin–orbit coupling is left out, which can move the gradients at and beside Sb. In our tests it moved some heavy elements' by next to nothing, and Bi's in Bi₂Se₃ by over half.", "The remaining notes are on the crystal's structure and ground state.", "The gap in r²SCAN+rVV10 is typically 20 to 30% too narrow, by our tests."], "values": {"sites": {"Sb1": {"isomer_shift_mm_per_s": -4.83, "quadrupole_coupling_mm_per_s": 9.56, "Vzz_1e21_V_per_m2": -21.8, "asymmetry": 0.17, "Vzz_axis": "at 46° to its shortest bond (to S)"}, "Sb2": {"isomer_shift_mm_per_s": -5.21, "quadrupole_coupling_mm_per_s": 11.39, "Vzz_1e21_V_per_m2": -26.0, "asymmetry": 0.51, "Vzz_axis": "at 30° to its shortest bond (to S)"}, "Sb3": {"isomer_shift_mm_per_s": -6.01, "quadrupole_coupling_mm_per_s": 9.51, "Vzz_1e21_V_per_m2": -21.7, "asymmetry": 0.33, "Vzz_axis": "towards a neighbouring S"}, "Sb4": {"isomer_shift_mm_per_s": -4.3, "quadrupole_coupling_mm_per_s": 11.23, "Vzz_1e21_V_per_m2": -25.6, "asymmetry": 0.21, "Vzz_axis": "at 45° to its shortest bond (to S)"}, "Sb5": {"isomer_shift_mm_per_s": -4.39, "quadrupole_coupling_mm_per_s": 11.14, "Vzz_1e21_V_per_m2": -25.4, "asymmetry": 0.25, "Vzz_axis": "at 43° to its shortest bond (to S)"}, "Sb6": {"isomer_shift_mm_per_s": -4.94, "quadrupole_coupling_mm_per_s": 9.32, "Vzz_1e21_V_per_m2": -21.3, "asymmetry": 0.33, "Vzz_axis": "at 43° to its shortest bond (to S)"}, "Sb7": {"isomer_shift_mm_per_s": -5.97, "quadrupole_coupling_mm_per_s": 9.24, "Vzz_1e21_V_per_m2": -21.1, "asymmetry": 0.36, "Vzz_axis": "at 32° to its shortest bond (to S)"}, "Sb8": {"isomer_shift_mm_per_s": -4.82, "quadrupole_coupling_mm_per_s": 11.18, "Vzz_1e21_V_per_m2": -25.5, "asymmetry": 0.35, "Vzz_axis": "at 38° to its shortest bond (to S)"}, "Sb9": {"isomer_shift_mm_per_s": -5.39, "quadrupole_coupling_mm_per_s": 7.99, "Vzz_1e21_V_per_m2": -18.2, "asymmetry": 0.38, "Vzz_axis": "at 49° to its shortest bond (to S)"}, "Sb10": {"isomer_shift_mm_per_s": -5.47, "quadrupole_coupling_mm_per_s": 9.85, "Vzz_1e21_V_per_m2": -22.5, "asymmetry": 0.35, "Vzz_axis": "at 41° to its shortest bond (to S)"}}, "mean_isomer_shift_mm_per_s": -5.13}, "structure": {"cell": {"a": 8.183, "b": 19.437, "c": 12.074, "beta": 131.16}, "sites": [["K", "2a", 0, 0.0507, 0], ["K", "2a", 0.0763, 0.441, 0.2703], ["Sb", "2a", 0.0549, 0.1294, 0.734], ["Sb", "2a", 0.2591, 0.2606, 0.2551], ["Sb", "2a", 0.2812, 0.2274, 0.5612], ["Sb", "2a", 0.4449, 0.3709, 0.0579], ["Sb", "2a", 0.4847, 0.0457, 0.4684], ["Sb", "2a", 0.5005, 0.4574, 0.7193], ["Sb", "2a", 0.6723, 0.1505, 0.2956], ["Sb", "2a", 0.68, 0.214, 0.0029], ["Sb", "2a", 0.8725, 0.2888, 0.8129], ["Sb", "2a", 0.9149, 0.3519, 0.5328], ["S", "2a", 0.0357, 0.1587, 0.2137], ["S", "2a", 0.0596, 0.4011, 0.8543], ["S", "2a", 0.077, 0.1105, 0.5429], ["S", "2a", 0.0961, 0.4606, 0.5517], ["S", "2a", 0.2483, 0.2781, 0.7317], ["S", "2a", 0.2973, 0.2243, 0.0818], ["S", "2a", 0.413, 0.0817, 0.9563], ["S", "2a", 0.4718, 0.4033, 0.2644], ["S", "2a", 0.513, 0.3423, 0.6034], ["S", "2a", 0.5118, 0.0355, 0.2797], ["S", "2a", 0.5509, 0.4927, 0.0547], ["S", "2a", 0.6286, 0.1972, 0.4648], ["S", "2a", 0.6517, 0.1661, 0.8058], ["S", "2a", 0.8562, 0.323, 0.0057], ["S", "2a", 0.8681, 0.0172, 0.6853], ["S", "2a", 0.914, 0.2936, 0.3518]], "relaxed_in": "r²SCAN+rVV10", "starting_structure": "a calculated one from the Materials Project"}, "ground_state": {"method": "r²SCAN+rVV10", "program": "dft", "energy_above_hull_meV_per_atom": 0, "magnetic_order": "none"}, "notes_on_the_results": {"notes": ["By Löwdin's projections, Sb2's valence shell holds 1.82 s and 2.43 p electrons, of which the p orbital along the axis of Vzz holds 0.94 electrons, and the two across it 0.74 each on average; Sb4's valence shell holds 1.80 s and 2.47 p electrons, of which the p orbital along the axis of Vzz holds 0.99 electrons, and the two across it 0.74 each on average; Sb8's valence shell holds 1.81 s and 2.44 p electrons, of which the p orbital along the axis of Vzz holds 0.96 electrons, and the two across it 0.74 each on average. These counts move charge from anions to cations, so they compare only between sites with like neighbours, and to about 0.03 electron. In our tests such counts followed large changes of a gradient, but not always those of about 10%. In a few test crystals an s electron was worth about −19 mm/s of shift, and a p electron +1."]}, "run_times": {"this_property": ["r²SCAN+rVV10 single point with electric field gradients (56 atoms, 36 k-points): 2.1 min on 16 vCPUs (AMD EPYC).", "r²SCAN+rVV10 single point (56 atoms, 36 k-points): 2.9 min on 16 vCPUs (AMD EPYC).", "Together these used 81 vCPU-minutes."]}}